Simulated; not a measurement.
{"formula": "Cu2Mn2O7", "space_group": "Fdd2", "property": "refractive index and optical absorption", "method": {"name": "r²SCAN+U by independent particles, moved to HSE06's gap, without excitons, local fields, phonons or spin–orbit coupling", "program": "dft", "known_error": "We have no test on magnets, and in our tests on 54 other crystals with direct gaps over 1.2 eV, it missed the refractive index measured below the gap by 3% on average."}, "notes": ["HSE06 can hold up moments and open a false gap in a compound that is really a metal, as many with one d electron or a mixed valence are.", "The onsets share the error of HSE06's gap. In our tests on 44 magnetic insulators of 3d metals, HSE06 missed the measured gap, mostly an edge of absorption, by 0.7 eV on average, and was usually too wide.", "Coordinates of k are in the reciprocal axes of the conventional cell.", "The remaining notes are on the crystal's structure and ground state.", "r²SCAN binds monovalent Cu in oxides too weakly against divalent Cu and the metal, by about 0.1 eV for each Cu atom in our test against measurement. So it makes Cu₂O unstable against CuO and Cu, though the real one is stable.", "r²SCAN+U can choose the wrong magnetic order, or give one to a crystal that really has none."], "caution": "Some of these results are doubtful; see the notes after them.", "values": {"refractive_index_at_long_wavelengths": 2.61, "electronic_permittivity": 6.81, "refractive_index_at_589_nm": 2.97, "refractive_index_at_589_nm_by_polarisation": {"along a": 2.86, "along b": 3.06, "along c": 2.99}, "birefringence_at_long_wavelengths": 0.134, "birefringence_at_589_nm": 0.2, "abbe_number": null, "onset_of_direct_absorption_at_1_per_μm_eV": 2.48, "onset_above_band_gap_eV": 0.15, "onset_of_direct_absorption_at_10_per_μm_eV": 2.5, "direct_absorption_at_589_nm_per_μm": 0, "efficiency_of_an_ideal_solar_cell_0.5_μm_thick_by_direct_absorption_percent": 12.1}, "structure": {"cell": {"a": 8.012, "b": 20.019, "c": 6.43}, "sites": [["Cu", "16b", 0.0998, 0.0816, 0], ["Mn", "16b", 0.0999, 0.3027, 0.74], ["O", "8a", 0, 0, 0.3802], ["O", "16b", 0.0685, 0.2436, 0.2701], ["O", "16b", 0.0871, 0.3561, 0.5293], ["O", "16b", 0.0667, 0.0869, 0.7039]], "relaxed_in": "r²SCAN+U (U = 1.7 eV on Mn)", "starting_structure": "a guess, made by putting other elements into another crystal's structure, and relaxing or resizing it with learned potentials"}, "ground_state": {"method": "r²SCAN+U", "program": "dft", "energy_above_hull_meV_per_atom": 231, "magnetic_order": "ferrimagnetic"}, "notes_on_the_results": {"notes": ["Every transition is moved up by 1.88 eV, which makes the least direct gap 2.48 eV, as in HSE06. The band gap in HSE06 is 2.33 eV, and without phonons nothing is absorbed between the two.", "The transition across r²SCAN+U's least direct gap, at a point near k = (0.5, 0.83, 0.39), is weak: its Kane energy 2|p|²/m is 0.12 eV, as a mean over polarisations (0.12 along a, 0.18 along b and 0.08 along c). That is summed over the 2 transitions within about 0.03 eV of the lowest. No transition at that point up to 3.0 eV higher has a mean Kane energy of 1 eV. But absorption is strong just above that gap, so the transition across the least direct gap doesn't describe the edge.", "Up to 9 eV, the mean ε₂, smoothed by 0.1 eV, has a peak of 7.7 at 4.8 eV.", "The mean index rises by 0.6032 from 656 to 486 nm, for an Abbe number of 3.3, which doesn't count, since the crystal absorbs at or near those wavelengths.", "Sunlight (AM1.5G) offers 8.6 mA/cm² above the band gap of 2.33 eV, of which a film 500 nm thick on a mirror, with no reflection at its front, absorbs 6.5 by direct transitions. With only the radiative loss of a perfect absorber with that gap, a film's efficiency would be 12.1%. That is as uncertain as the absorption near the edge.", "The shift exceeds the gap that it corrects, so the strength of the absorption near the edge is uncertain. Where that absorption is strong, the index is uncertain too, even at long wavelengths. In a magnet one shift for all transitions is crude, and those within an ion's own shell, which colour many such crystals, are missing.", "The remaining notes are on the crystal's structure and ground state.", "The crystal has moments on Cu, which has no U, and in our tests on such compounds the gap in r²SCAN+U was typically a third of HSE06's."]}, "run_times": {"this_property": ["HSE06 single point with band energies (22 atoms, 32 k-points, bands at 5 k-points, spin-polarised): 93 s on 16 vCPUs (AMD EPYC).", "r²SCAN+U single point with independent-particle optics (22 atoms, 144 k-points, 192 bands, k·p interpolation between the k-points, spin-polarised): 1.7 min on 16 vCPUs (AMD EPYC).", "r²SCAN+U single point with independent-particle optics (22 atoms, 144 k-points, 1 k-point for the optics, 48 empty bands, spin-polarised): 91 s on 16 vCPUs (AMD EPYC).", "Together these used 77 vCPU-minutes."]}}